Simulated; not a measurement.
{"step": "CH3CH2CH2* → CH3CH2CH* + H*", "face": "TiN(100)", "about": "Part of a network of reactions for the thermal atomic layer deposition of TiN on itself. The slab was cut from the crystal at rev-vdW-DF2's lattice (a = 4.230 Å), and is 6.4 Å thick, with its lowest 50% of atoms held and N and Ti outermost. In rev-vdW-DF2 it had the lowest surface energy of 6 endings with the film's own formula, of 6 low-index faces that aren't polar, each in its smallest cell. In rev-vdW-DF2's tests of this slab with Cl, CO and an adatom, a finer k-mesh than the energies' moved an energy of adsorption by up to 0.03 eV (1.4%), a wider cell (where the site was the same) by 0.010 eV (0.5%), and more held layers by 0.12 eV (6.2%), where the percentages are of those energies' mean size. Its low work function can bring the program's warning of density in the vacuum, but 7.5 Å more vacuum moved the energies of NH₃, NH₂ and Br by under 0.001 eV (0.1% of their binding). Vibrations are taken on a rigid slab, so by the reduced mass the stretch of a bond to one of its N, other than H's, can be a quarter or more too low.", "method": "Plane-wave PAW DFT in our DFT code. rev-vdW-DF2 made the structures and vibrations, from starts that learned potentials proposed, and r²SCAN+rVV10, optB88-vdW and RPBE are single points on those structures. optB88-vdW is close kin to rev-vdW-DF2, so their agreement shows little, and RPBE has no dispersion, so it binds large fragments too weakly. A star marks what is adsorbed. Each fragment is alone in its cell on a clean face, where a film that grows is crowded and rough. Energies are electronic, with no zero-point energy unless they say so. The slab is Ti48N48, with its lowest 48 atoms held, in a cell of 1.07 nm² by 25 Å, with a dipole correction. Its k-mesh is 2×2 shifted for structures and 3×3 for energies, which are extrapolated from a Gaussian smearing of 0.2 eV. Each energy had a search for lower electronic states. rev-vdW-DF2's also tested for a magnet, and the other methods have spin only where it found one. Wavenumbers are with the slab held still, so by the reduced mass the stretch of a bond to one of its atoms is too low, by up to about half where that atom is much the lighter. Reactants and products are each at their lowest found, and apart, from runs that aren't among those timed here. Atoms count as bonded within 1.22 times the sum of their covalent radii plus 0.1 Å, and hollows of different stacking aren't told apart.", "search": "The learned potential PET-MAD began 18 scans and 40 guesses with the bonds half made, and refined the lowest, which it also tried at 24 other places. Another learned potential climbed from 32 copies of the lowest tops. DFT tried 3 of the lowest paths, and a lower one may exist. Moves between sites and conformers are taken to be faster than the step. One calculator jumped between all these structures, which is the likely cause of any warning on its trajectory's energy.", "known_errors": ["Against 15 barriers of small molecules on Ru, Rh, Ir and NiAl, derived from measurements (three are those of functionals that match molecular beams, one of them RPBE), the mean absolute error was 0.41 eV (46% of the mean size) in rev-vdW-DF2, 0.50 (55%) in r²SCAN+rVV10, 0.35 (39%) in optB88-vdW and 0.16 (18%) in RPBE. On average rev-vdW-DF2 put the 7 from the gas 0.56 eV (77%) too low, the 5 splittings on the surface 0.29 eV (31%) too low and the 3 recombinations 0.28 eV (22%) too high. In rev-vdW-DF2, 29 differences between them of over 0.2 eV (0.87 on average) were 58% off, and 86% had the right sign. So rev-vdW-DF2 missed our pass mark (0.2 eV and 25%, with differences under 50% off and 85% right in sign). RPBE met it. Trends between faces are barely tested. No measured case had a halogen, a precursor or a large ligand, or was on Mo or a silicide.", "A random 162 steps were searched again on PET-MAD alone, about three times as hard and from another seed. In rev-vdW-DF2 its top was over 0.1 eV lower (about 14% of a typical barrier) in 24, and that much higher in 11. Only 10 of the lower ones were converged saddles that lead to the products, and those were at most 0.5 eV lower.", "As a test of the program alone, VASP made r²SCAN+rVV10 single points on the same structures for 1099 steps of smaller fragments without spin. Its barriers differed from our DFT code's by a mean 0.004 eV (0.6% of their mean size), and by at most 0.03."], "outcome": "The top is a saddle that was converged on DFT's forces, with a negative curvature along its mode. DFT relaxations from its two sides gave the structures before and after it. Those could stop at 0.05 eV/Å, so either may be a shelf and no true minimum.", "top_above_the_reactants_eV": {"rev-vdW-DF2": 1.85, "r²SCAN+rVV10": 2.1, "optB88-vdW": 1.99, "RPBE": 2.29, "range": "0.44 eV, 21% of their mean size (0.25 eV without RPBE)"}, "reaction_energy_eV": {"rev-vdW-DF2": 1.31, "r²SCAN+rVV10": 1.37, "optB88-vdW": 1.37, "RPBE": 1.64, "range": "0.33 eV, 23% of their mean size (0.06 eV without RPBE)", "signs": "agree"}, "rates": {"about": "By transition-state theory, at kT/h over the highest in free energy of the top and the two sides, with no tunnelling, diffusion or count of equivalent paths. Where two fragments meet, a constant is per site, and is to be multiplied by both coverages. The adsorbate's atoms vibrate harmonically on a rigid slab, with imaginary modes and those under 50 cm⁻¹ raised to that, which understates the entropy of what is loosely bound.", "°C": [200, 300, 400], "forward": {"rev-vdW-DF2_zero_point_change_to_the_top_eV": -0.1, "rev-vdW-DF2_prefactor_over_the_top_at_300_°C_per_s": "7.0e+11", "log10_rate_constant_per_s": {"rev-vdW-DF2": [-6.8, -3.5, -1.2], "r²SCAN+rVV10": [-9.4, -5.7, -3.1], "optB88-vdW": [-8.2, -4.7, -2.3], "RPBE": [-11.5, -7.4, -4.5], "range": [4.7, 3.9, 3.3], "range_without_RPBE": [2.6, 2.2, 1.9]}}, "backward": {"rev-vdW-DF2_zero_point_change_to_the_top_eV": 0.01, "rev-vdW-DF2_prefactor_over_the_top_at_300_°C_per_s": "3.6e+12", "log10_rate_constant_per_s": {"rev-vdW-DF2": [6.7, 7.7, 8.5], "r²SCAN+rVV10": [4.7, 6.1, 7.1], "optB88-vdW": [5.9, 7.1, 7.9], "RPBE": [5.5, 6.8, 7.6], "range": [2.0, 1.6, 1.4], "range_without_RPBE": [2.0, 1.6, 1.4]}}}, "in_rev-vdW-DF2": {"apart": {"CH3CH2CH2*": "C to 1 Ti", "CH3CH2CH*": "C to 1 N and 2 Ti", "H*": "H to 1 Ti"}, "along_the_path": {"before": {"eV_against_the_top_on_the_structures_mesh": -1.03, "parting_C1–H3_Å": 1.13, "bonded": "C to 1 N and 1 Ti"}, "top": {"eV_against_the_top_on_the_structures_mesh": 0.0, "parting_C1–H3_Å": 1.84, "bonded": "C to 1 N and 2 Ti; H to 1 Ti (×2)"}, "after": {"eV_against_the_top_on_the_structures_mesh": -0.17, "parting_C1–H3_Å": 2.43, "bonded": "C to 1 N and 2 Ti; H to 1 Ti (×2)"}}, "at_the_top": {"bonds_to_the_slab_Å": {"C1–N(s)": [1.41], "C1–Ti(s)": [2.28, 2.54], "H2–Ti(s)": [2.12], "H3–Ti(s)": [1.8]}, "own_bonds_Å": {"C1–C4": 1.52, "C4–C7": 1.52}, "bader_charge_e": -0.12, "bader_charges_e": {"C1": 0.23, "C4": 0.06, "C7": -0.01}, "work_function_eV": {"clean": 3.17, "with_it": 3.05}, "d_band_centre_of_the_bonded_atoms_when_clean_eV": 0.79, "largest_move_of_a_slab_atom_Å": 0.21, "wavenumbers_cm-1": "577i 99 120 172 211 313 362 453 563 696 767 804 913 1047 1056 1094 1244 1304 1332 1411 1427 1438 1459 1494 2622 2856 2879 2956 2976 3018", "structure_Å": "C1 0.00 0.00 1.49; H2 -1.09 -0.13 1.74; H3 -0.04 1.81 1.83; C4 0.80 -0.35 2.73; H5 0.77 -1.44 2.89; H6 0.27 0.10 3.59; C7 2.25 0.13 2.73; H8 2.88 -0.46 2.04; H9 2.71 -0.02 3.72; H10 2.31 1.20 2.48; Ti(s) 0.01 1.75 0.02; Ti(s) -1.76 -0.83 -0.15; N(s) 0.43 -0.40 0.21"}}, "run_times": ["a search for a fragment's poses with the learned potential PET-MAD (106 atoms): 403 s on 16 vCPUs (Intel Xeon).", "a search for a step's saddles with the learned potential PET-MAD (106 atoms): 1,415 s on 16 vCPUs (Intel Xeon).", "rev-vdW-DF2 search for a saddle and its ends in our DFT code, with the learned potential PET-MAD choosing the steps (106 atoms): 612 s on 16 vCPUs (AMD EPYC).", "rev-vdW-DF2 relaxation of a slab in our DFT code (96 atoms): 72 s on 16 vCPUs (Intel Xeon).", "rev-vdW-DF2 single point on a slab in our DFT code, with a search for lower electronic states, 3 runs (96 to 106 atoms): 53 to 1,719 s each on 16 vCPUs (AMD EPYC, Intel Xeon).", "r²SCAN+rVV10 single point on a slab in our DFT code, with a search for lower electronic states, 2 runs (96 to 106 atoms): 141 s each on 16 vCPUs (AMD EPYC).", "optB88-vdW single point on a slab in our DFT code, with a search for lower electronic states, 2 runs (96 to 106 atoms): 53 to 115 s each on 16 vCPUs (AMD EPYC).", "RPBE single point on a slab in our DFT code, with a search for lower electronic states, 2 runs (96 to 106 atoms): 51 to 125 s each on 16 vCPUs (AMD EPYC, Intel Xeon).", "searches for saddles and their ends with a learned potential, and not DFT (106 atoms): 21 s on one shared H100.", "rev-vdW-DF2 force constants of an adsorbate by finite differences in our DFT code, 2 runs (106 atoms): 631 to 1,463 s each on 16 vCPUs (AMD EPYC, Intel Xeon)."]}